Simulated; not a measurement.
{"formula": "CoRuIr4", "space_group": "Cmc2_1", "property": "Mössbauer parameters", "of": {"nucleus": "99Ru"}, "method": {"name": "r²SCAN", "program": "dft", "known_error": "In our tests its isomer shifts missed 11 measured ones by 0.06 mm/s on average, of a range of 1.9."}, "notes": ["The parameters are for atoms at rest. Velocities are for the γ ray of 89.4 keV. The coupling is eQVzz, for the excited level's tabulated quadrupole moment Q of +231 mb (Stone, IAEA, INDC(NDS)-0833, 2021).", "The hyperfine field rests on the calculated magnetic order, leaves out its orbital and dipolar parts, which can be as large, and isn't given as a value. In our tests on two oxides, with parallel spins, it was 0.9 and 2.9 times the measured one.", "The isomer shift is against Ru metal, from the density at the nucleus by a straight line that is fitted to the measured shifts of 11 sites. Four of those are complex ions, which we calculated in salts of our own choice. We haven't compared this nucleus's calculated couplings with measured ones.", "Spin–orbit coupling is left out, which can move the gradients at and beside Ir. In our tests it moved some heavy elements' by next to nothing, and Bi's in Bi₂Se₃ by over half.", "The gradients are those of the magnetic state, whose order, uneven filling of the orbitals or slight distortion can give a site a gradient or an asymmetry that the structure's symmetry forbids.", "The remaining notes are on the crystal's structure and ground state.", "r²SCAN puts the magnetic metals Cr, Fe and Co too low in energy beside many of their compounds, so one that has been made can seem unstable, most of all where that element is among its competing phases.", "r²SCAN can give a metal moments that are too large, or that the real one lacks, and can choose the wrong order."], "values": {"sites": {"Ru": {"isomer_shift_mm_per_s": -0.14, "quadrupole_coupling_mm_per_s": 0.16, "Vzz_1e21_V_per_m2": 2.02, "asymmetry": 0.72, "Vzz_axis": "at 79° to its shortest bond (to Ir)", "contact_hyperfine_field_T": null}}}, "structure": {"cell": {"a": 3.787, "b": 11.379, "c": 7.579}, "sites": [["Co", "4a", 0, 0.1647, 0], ["Ru", "4a", 0, 0.3322, 0.2493], ["Ir", "4a", 0, 0.0018, 0.7503], ["Ir", "4a", 0, 0.1669, 0.5003], ["Ir", "4a", 0, 0.3307, 0.7486], ["Ir", "4a", 0, 0.4984, 0.4989]], "relaxed_in": "r²SCAN", "starting_structure": "a calculated one from the Alexandria database"}, "ground_state": {"method": "r²SCAN", "program": "dft", "energy_above_hull_meV_per_atom": 56, "magnetic_order": "antiferromagnetic"}, "notes_on_the_results": {"notes": ["At Ru the calculation gives a contact hyperfine field of size 10.0 T.", "By Löwdin's projections, Ru's d orbitals hold 7.26 electrons, and dxy + dx²−y² − (dxz + dyz)/2 − dz² is −0.03, with z along the axis of Vzz. These counts move charge from anions to cations, so they compare only between sites with like neighbours, and to about 0.03 electron. A positive imbalance makes Vzz more positive, but uneven p orbitals, which aren't counted, often outweigh it."]}, "run_times": {"this_property": ["r²SCAN single point with electric field gradients, 2 runs (24 atoms, spin-polarised): 79 s (270 k-points) and 3.1 min (576 k-points) on 16 vCPUs (AMD EPYC).", "r²SCAN single point (24 atoms, 270 k-points, spin-polarised): 2.1 min on 16 vCPUs (AMD EPYC).", "Together these used 1.8 vCPU-hours."]}}